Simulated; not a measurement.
{"formula": "Sr4BiSbO", "space_group": "Cmcm", "property": "Mössbauer parameters", "of": {"nucleus": "121Sb"}, "method": {"name": "r²SCAN+rVV10", "program": "dft", "known_error": "In our tests its isomer shifts missed 16 measured ones by 0.5 mm/s on average, and its quadrupole couplings missed 83 measured ones of various elements, three of them Sb's, by 10% in the median."}, "notes": ["The parameters are for atoms at rest. Velocities are for the γ ray of 37.13 keV. The coupling is eQVzz, for the ground level's tabulated quadrupole moment Q of −543 mb (Stone, IAEA, INDC(NDS)-0833, 2021).", "The isomer shift is against InSb, from the density at the nucleus by a straight line that is fitted to the measured shifts of 16 sites. In our tests that line put InSb itself at +0.47 mm/s, and not at zero. How well it ranks similar crystals hasn't been tested.", "Spin–orbit coupling is left out, which can move the gradients at and beside Bi and Sb. In our tests it moved some heavy elements' by next to nothing, and Bi's in Bi₂Se₃ by over half.", "The remaining notes are on the crystal's structure and ground state.", "Without spin–orbit coupling, the gap in r²SCAN+rVV10 of a compound of Pb, Bi or Po can be far wider than the real one, as it is in PbTe and Bi₂Te₃.", "With spin–orbit coupling a gap in r²SCAN+rVV10 is usually too narrow, so it needn't be nearer the real one than the gap without."], "values": {"sites": {"Sb": {"isomer_shift_mm_per_s": 1.64, "quadrupole_coupling_mm_per_s": 1.59, "Vzz_1e21_V_per_m2": -3.62, "asymmetry": 0.58, "Vzz_axis": "along b (towards a neighbouring Sr)"}}}, "structure": {"cell": {"a": 7.036, "b": 17.355, "c": 7.04}, "sites": [["Sr", "4c", 0, 0.079, 0.25], ["Sr", "4c", 0, 0.4147, 0.25], ["Sr", "8d", 0.25, 0.25, 0], ["Bi", "4c", 0, 0.6101, 0.25], ["Sb", "4c", 0, 0.887, 0.25], ["O", "4c", 0, 0.2545, 0.25]], "relaxed_in": "r²SCAN+rVV10", "starting_structure": "a calculated one from the Alexandria database"}, "ground_state": {"method": "r²SCAN+rVV10", "program": "dft", "energy_above_hull_meV_per_atom": 1, "magnetic_order": "none"}, "notes_on_the_results": {"notes": ["By Löwdin's projections, Sb's valence shell holds 1.45 s and 4.04 p electrons, of which the p orbital along the axis of Vzz holds 1.36 electrons, and the two across it 1.34 each on average. These counts move charge from anions to cations, so they compare only between sites with like neighbours, and to about 0.03 electron. In our tests an imbalance of under 0.2 electron followed the gradient poorly. In a few test crystals an s electron was worth about −19 mm/s of shift, and a p electron +1."]}, "run_times": {"this_property": ["r²SCAN+rVV10 single point with electric field gradients (14 atoms, 120 k-points): 13 s on 16 vCPUs (AMD EPYC).", "r²SCAN+rVV10 single point (14 atoms, 120 k-points): 17 s on 16 vCPUs (AMD EPYC).", "Together these used 8.0 vCPU-minutes."]}}